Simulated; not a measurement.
{"formula": "Ag2HgSiSeS3", "space_group": "Cm", "property": "piezoelectric response", "method": {"name": "r²SCAN, from the Berry phases and stresses of strained cells, the Born charges and the vibrations at Γ, at 0 K", "program": "dft", "known_error": "In our tests of r²SCAN on three crystals like wurtzite, d₃₃ was 2 to 20% from the measured one, and a soft crystal's coefficients, or those whose electrons' and atoms' parts largely cancel, can be much further off."}, "notes": ["The coefficients are the independent ones of one domain, in Voigt's notation, with x along a and y in the plane of a and b. e is for a held strain, and d for a free crystal.", "The values leave out spin–orbit coupling.", "The remaining notes are on the crystal's structure and ground state.", "r²SCAN puts Cu's and Ag's filled d levels too high, so such a compound's gap is typically 0.6 to 1.1 eV too narrow, and can close."], "caution": "Some of these results are doubtful; see the notes after them.", "values": {"largest_longitudinal_e_C_per_m2": 0.42, "largest_longitudinal_d_pC_per_N": 13.0, "largest_shear_d_pC_per_N": 24.0, "size_of_hydrostatic_d_pC_per_N": null, "largest_longitudinal_g_mV_m_per_N": 101, "largest_thickness_coupling_k2_percent": 1.9, "largest_shear_thickness_coupling_k2_percent": 7.9, "largest_clamped_film_e31f_C_per_m2": 0.66, "largest_harvesting_figure_GPa": 3.6, "e_C_per_m2": {"e11": -0.19, "e12": 0.52, "e13": 0.28, "e15": 0.38, "e24": -0.46, "e26": 0.08, "e31": 0.13, "e32": 0.0, "e33": 0.05, "e35": 0.02}, "d_pC_per_N": {"d11": -7.7, "d12": 8.7, "d13": 3.9, "d15": 21.5, "d24": -21.8, "d26": 9.1, "d31": 1.9, "d32": -1.0, "d33": -0.1, "d35": 1.5}, "elastic_constants_GPa": {"C11": 93.9, "C12": 36.5, "C13": 51.4, "C22": 68.6, "C23": 42.2, "C33": 69.2, "C44": 21.1, "C55": 16.8, "C66": 10.1, "C15": 0.8, "C25": 2.0, "C35": 1.7, "C46": 0.3}}, "structure": {"cell": {"a": 8.042, "b": 7.894, "c": 7.048, "beta": 124.17}, "sites": [["Ag", "4b", 0, 0.2235, 0], ["Hg", "2a", 0.4658, 0, 0.4936], ["Si", "2a", 0.9671, 0, 0.4786], ["Se", "2a", 0.3106, 0, 0.7364], ["S", "2a", 0.8572, 0, 0.6923], ["S", "4b", 0.3718, 0.2835, 0.2588]], "relaxed_in": "r²SCAN", "starting_structure": "a calculated one from the Open Quantum Materials Database"}, "ground_state": {"method": "r²SCAN", "program": "dft", "energy_above_hull_meV_per_atom": 29, "magnetic_order": "none"}, "notes_on_the_results": {"notes": ["The longitudinal e is largest in size along (x, y, z) = (−0.25, 0.83, 0.50), at −0.42 C/m². Of that, +0.63 comes from the electrons with the atoms held, and −1.05 from the atoms' shifts.", "A plate's most nearly longitudinal thickness vibration has a coupling k² of up to 1.9%, with the plate's normal along (x, y, z) = (−0.28, 0.83, 0.48). Along it, the static permittivity with the cell held is 14.9, and the stiffness against stretching is 72 GPa. A shear thickness vibration's k² is up to 7.9%, with the normal along (x, y, z) = (0.97, 0.00, 0.23). Its motion is along (x, y, z) = (−0.21, 0.00, 0.98), with an e of 0.43 C/m² in size and a stiffness at zero field of 16.8 GPa. The static permittivity along that normal is 14.7.", "In a film that its substrate holds in the plane, the transverse coefficient e₃₁,f, which is the charge on its faces for a stretch in the plane, is up to 0.66 C/m² in size, with the film's normal along (x, y, z) = (−0.95, 0.00, 0.31). With that normal, e₃₁,f is −0.66 C/m² for a stretch along (x, y, z) = (0.00, 1.00, 0.00), against −0.59 for one across that. Of the −0.66, +0.42 comes from the electrons with the atoms held, and −1.08 from the atoms' shifts, to which the vibration at 139 cm⁻¹ (30% Se, 23% Ag, 22% S and 16% Hg, by kinetic energy) gives −0.56. The harvesting figure e₃₁,f²/ε is up to 3.6 GPa, with the normal along (x, y, z) = (−0.93, 0.00, 0.36), where the film's relative permittivity is 13.7.", "In size, the largest longitudinal d is 13.0 pC/N, along (x, y, z) = (−0.92, 0.00, 0.40). The largest voltage coefficient g of a plate with electrodes on its faces, which is d over the free crystal's permittivity, both along its normal, is 101 mV m/N, along (x, y, z) = (−0.88, 0.00, 0.48). The largest shear coefficient of any cut is 24.0 pC/N in size, with the field along (x, y, z) = (0.98, 0.00, 0.19), and the shear in a plane that contains the field. The hydrostatic coefficient is too unsure to count as a result, since a small error in the forces would change it by more than a quarter.", "Those oversensitive figures came out as follows: the hydrostatic coefficient 5.0 pC/N."]}, "run_times": {"this_property": ["r²SCAN DFPT Γ-point phonons, permittivity and Born charges with their ground state (8 atoms, 128 k-points, 432-point k-mesh for the density and further k-points of its own for the field's response): 2.3 min on 16 vCPUs (AMD EPYC).", "r²SCAN DFPT Γ-point phonons with their ground state (8 atoms, 480 k-points): 1.9 min on 16 vCPUs (AMD EPYC).", "r²SCAN single point with Berry-phase polarisation, 9 runs (8 atoms, 8×8×8 k-mesh): 35 to 56 s each on 16 vCPUs (AMD EPYC), summing to 6.4 min.", "Together these used 2.8 vCPU-hours."]}}